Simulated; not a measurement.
{"material": "amorphous SiO₂/largely crystalline HfO₂ with an oxide layer of C, at 10.9×10¹⁴ cations/cm²", "family": "thinner and thicker dipole layers between amorphous silica and largely crystalline hafnia", "design": {"dopant": "C", "codopant": null, "share": 50, "cations": 12}, "added_cations_1e14_per_cm2": {"C": 10.88}, "method": "Learned potentials made this structure. NEP89 quenched the two films, and PET-MAD relaxed them, and then, with every mass set to 25 u, melted the middle of the stack at 5000 K, held it at 3200 K for 4.5 ps, cooled it to 1400 K in 9 ps and then to 100 K, and relaxed it. r²SCAN at 500 eV (PAW, Γ point, dipole correction) then relaxed it for up to 12 steps, towards 0.12 eV/Å. Atoms tagged 0 stayed where the potentials put them, and those tagged 2 moved as one body. The undoped stacks' and crystalline oxides' values were calculated beforehand in the DFT code, with the same PAW files. A threshold shift is the vacuum step of a blank, which is the same stack with a layer of HfO₂, less this stack's. In trials with C alone, at eight cations a cell, no chain of bonds joined the silica to the hafnia in 12 of 16 cells. The shift of such a cell is that of two separate faces with the oxide between them, and not of a bonded gate stack. About half of the carbon was free CO₂. The blank's layer has as many cations as this one. What HSE06 adds to the blank is taken from a blank with eight. No cell was tested for whether bonds still join the silica to the hafnia.", "check_against_measurements": "At this dose the method failed its check. With La, Al and Y, mean shifts from the blank were 0.37 V off, where predicting no shift gives 0.29, though the three came out in the measured order. From the stack with no layer, which wasn't the check's zero, they were 0.20 V off. The measured values were interpolated or scaled from other doses, and the other elements and quantities are unchecked at this one. No measured shift was compared for C.", "limits": "There is no silicon channel, gate metal or fixed charge, and the layer was put at the interface by hand. The potentials have no explicit long-range electrostatics. PET-MAD's energies favour large dipoles more than r²SCAN's do, so it probably exaggerates differences between layers. The slab's free faces can set its gap. The melt's height is fixed by an assumed volume for each oxide, which the added thickness mostly repeats.", "note": "This is one small glass. Its step scatters from glass to glass by 0.6 to 1.2 V, depending on the layer, so only the mean of many is a prediction. A state's shares are as the DFT code divides it among the atoms, and another division would give other shares.", "zero_of_the_shifts": "The blank only adds HfO₂ to HfO₂, which should shift nothing, yet its vacuum step lies 0.41 ± 0.05 V from that of the stack with no layer, for an unknown cause. So the zero of these shifts is unsure by about that much, and those from the blank were mostly more negative than the measured ones.", "r2SCAN": {"vacuum_step_hafnia_less_silica_eV": -1.429, "slab_gap_eV": 3.684, "highest_filled_state_shares": {"O": 0.94, "Si": 0.0, "Hf": 0.03, "C": 0.03}, "lowest_empty_state_shares": {"O": 0.4, "Si": 0.0, "Hf": 0.6, "C": 0.0}, "threshold_shift_V": 0.361, "largest_force_left_eV_per_angstrom": 0.445, "dopants": {"C": {"effective_coordination_number": 2.2, "oxygen_bond_angstrom": 1.189, "share_of_its_oxygens_on_Si": 0.0, "share_of_its_oxygens_on_Hf": 0.33}}, "Si_O_Si_bridges": 48, "oxygens_on_one_Si": 0, "O_O_bonds": 0}, "structure_from_the_learned_potentials": {"cell_angstrom": [10.5, 10.5, 32.0], "elements": "O O Si O Si O Si O O O O Si O Si O O Si O O O O O O Si O O O O Si O O O Si Si Si O O Si O O Si O Si O O Si Si O O Si O Si Si O Si Si O O O O O O O O O O O Si O O Si Si Hf O O Hf O Hf Hf O O O O O O Hf O Hf O O O O O Hf Hf O Hf Hf O O Hf Hf O O Hf Hf Hf O O Hf O Hf O O O O O O Hf Hf O O O Hf O Hf O O O O O O O O O O O O Hf O O O Hf Hf O O C O C O O O O O O C C C C C O C O O O O C C O O O O O O C O O O O C", "tags": "111000110001001010101111110011110111101001001100010100001011100110110101222222112212222211212222122111211211212111222212121211211121111121121121111111111111111111111111111111111111", "positions_angstrom": [[7.03, 2.666, 10.303], [3.466, 5.579, 9.81], [0.578, 6.223, 10.788], [10.055, 2.446, 8.885], [4.059, 4.326, 5.935], [10.076, 6.903, 7.727], [3.405, 6.17, 11.311], [7.974, 1.354, 12.327], [9.13, 8.247, 5.848], [6.52, 6.773, 7.69], [8.006, 0.011, 5.78], [4.38, 8.843, 10.512], [5.602, 4.932, 5.869], [1.937, 6.441, 5.627], [1.152, 7.298, 9.684], [5.473, 0.71, 6.518], [6.331, 5.407, 11.821], [7.048, 4.171, 7.922], [7.242, 6.733, 12.133], [9.766, 10.467, 7.633], [8.936, 0.376, 10.076], [5.601, 8.063, 9.837], [3.588, 9.542, 9.275], [3.024, 0.567, 9.25], [4.841, 3.469, 9.246], [9.822, 6.919, 11.537], [3.003, 5.303, 5.089], [2.064, 6.485, 7.252], [8.934, 0.177, 11.677], [6.863, 4.006, 12.52], [2.073, 3.401, 9.231], [4.716, 5.601, 12.126], [3.913, 1.186, 6.362], [8.366, 7.641, 11.331], [6.396, 3.842, 9.371], [4.79, 9.929, 11.654], [1.851, 5.873, 11.785], [9.46, 9.825, 6.143], [6.527, 5.216, 10.221], [7.665, 1.368, 7.975], [1.809, 9.397, 5.885], [8.084, 7.748, 9.72], [6.841, 5.403, 6.866], [6.835, 9.361, 7.894], [8.402, 9.153, 11.963], [0.569, 3.313, 9.846], [6.793, 7.977, 8.749], [0.389, 10.054, 5.359], [3.007, 0.001, 5.652], [4.203, 0.947, 11.768], [3.948, 2.685, 5.643], [3.445, 4.213, 8.961], [1.074, 7.456, 8.088], [0.328, 6.162, 5.322], [9.141, 1.09, 8.649], [9.542, 6.713, 6.2], [2.665, 0.994, 12.381], [3.537, 4.511, 7.416], [3.988, 1.404, 10.238], [5.364, 1.885, 12.392], [0.058, 4.838, 10.089], [3.166, 1.264, 7.807], [1.465, 8.93, 7.447], [0.72, 2.598, 11.297], [3.492, 7.773, 11.311], [2.218, 7.992, 5.122], [10.499, 0.278, 12.178], [6.835, 2.462, 11.922], [8.254, 5.712, 6.087], [1.566, 0.531, 9.989], [6.946, 0.243, 7.024], [1.258, 1.076, 11.523], [9.859, 8.862, 26.474], [2.855, 2.365, 24.905], [8.104, 4.769, 26.9], [8.108, 0.954, 25.385], [9.853, 2.367, 24.902], [4.606, 0.954, 25.388], [4.696, 5.408, 21.545], [9.991, 4.32, 21.491], [2.855, 7.612, 24.888], [1.107, 10.006, 26.906], [6.358, 1.094, 21.347], [8.11, 10.011, 26.906], [9.857, 5.085, 25.086], [6.358, 8.863, 26.478], [6.356, 10.339, 25.096], [1.108, 6.2, 25.368], [8.163, 9.052, 23.178], [8.089, 1.29, 23.294], [4.604, 10.01, 26.911], [8.899, 7.25, 15.39], [9.862, 7.613, 24.886], [2.857, 3.618, 26.486], [6.356, 3.621, 26.482], [8.105, 2.325, 26.857], [2.915, 2.361, 22.827], [9.855, 3.619, 26.484], [9.858, 10.339, 25.09], [4.977, 9.844, 19.385], [4.489, 10.394, 21.207], [9.794, 2.642, 22.872], [4.608, 2.323, 26.862], [2.715, 9.286, 21.156], [6.465, 7.926, 22.769], [1.107, 0.954, 25.384], [8.198, 0.043, 21.68], [1.047, 6.566, 23.173], [1.107, 7.564, 26.844], [9.902, 7.796, 22.743], [1.107, 4.763, 26.902], [2.768, 7.798, 22.659], [3.179, 6.557, 21.183], [4.738, 8.971, 22.632], [6.357, 5.086, 25.08], [8.11, 7.57, 26.839], [6.352, 2.365, 24.901], [2.859, 5.083, 25.088], [1.056, 10.446, 21.467], [8.108, 6.203, 25.366], [6.375, 6.527, 21.225], [4.608, 4.767, 26.902], [6.991, 9.025, 21.01], [2.856, 8.861, 26.476], [1.25, 3.71, 22.561], [8.156, 8.253, 19.564], [1.102, 2.32, 26.859], [4.711, 6.459, 23.27], [1.136, 1.232, 23.23], [4.382, 3.722, 22.646], [6.359, 7.616, 24.887], [6.535, 8.525, 18.411], [8.125, 6.42, 23.223], [3.773, 9.105, 14.494], [8.83, 9.535, 15.004], [8.073, 3.722, 23.0], [4.61, 7.569, 26.839], [5.533, 10.144, 17.239], [6.291, 2.583, 22.701], [2.857, 10.337, 25.092], [9.824, 9.224, 21.249], [4.579, 1.202, 23.22], [4.607, 6.202, 25.367], [8.013, 5.22, 21.582], [3.64, 7.094, 17.542], [9.039, 6.843, 20.822], [3.677, 6.004, 17.156], [6.194, 2.526, 15.614], [9.608, 4.12, 18.43], [4.867, 7.086, 14.811], [4.43, 2.334, 18.362], [6.399, 4.022, 21.193], [1.211, 2.249, 16.788], [3.736, 4.901, 16.8], [9.833, 1.35, 21.407], [7.345, 6.0, 17.315], [5.077, 2.261, 15.451], [4.316, 3.327, 18.919], [4.324, 8.103, 14.657], [9.872, 10.013, 19.018], [9.824, 8.866, 18.424], [0.986, 4.688, 14.564], [8.068, 6.384, 18.156], [8.767, 3.709, 19.128], [1.058, 9.049, 22.968], [1.616, 5.585, 14.941], [1.291, 1.245, 16.209], [0.825, 4.277, 21.418], [1.51, 4.534, 20.476], [4.202, 4.333, 19.505], [0.433, 0.112, 19.302], [3.957, 2.023, 15.276], [1.35, 0.244, 15.634], [10.395, 4.567, 17.719], [8.869, 8.397, 15.195], [0.352, 3.793, 14.187], [2.876, 1.286, 21.15], [8.647, 10.405, 19.41], [6.647, 5.547, 16.533], [5.669, 9.552, 18.277]]}, "structure_after_r2SCAN": {"cell_angstrom": [10.5, 10.5, 32.0], "elements": "O O Si O Si O Si O O O O Si O Si O O Si O O O O O O Si O O O O Si O O O Si Si Si O O Si O O Si O Si O O Si Si O O Si O Si Si O Si Si O O O O O O O O O O O Si O O Si Si Hf O O Hf O Hf Hf O O O O O O Hf O Hf O O O O O Hf Hf O Hf Hf O O Hf Hf O O Hf Hf Hf O O Hf O Hf O O O O O O Hf Hf O O O Hf O Hf O O O O O O O O O O O O Hf O O O Hf Hf O O C O C O O O O O O C C C C C O C O O O O C C O O O O O O C O O O O C", "tags": "111000110001001010101111110011110111101001001100010100001011100110110101222222112212222211212222122111211211212111222212121211211121111121121121111111111111111111111111111111111111", "positions_angstrom": [[7.045, 2.676, 10.29], [3.486, 5.57, 9.82], [0.59, 6.225, 10.785], [10.055, 2.446, 8.885], [4.059, 4.326, 5.935], [10.076, 6.903, 7.727], [3.419, 6.164, 11.32], [7.983, 1.361, 12.314], [9.13, 8.247, 5.848], [6.52, 6.773, 7.69], [8.006, 0.011, 5.78], [4.38, 8.839, 10.51], [5.602, 4.932, 5.869], [1.937, 6.441, 5.627], [1.166, 7.297, 9.682], [5.473, 0.71, 6.518], [6.343, 5.415, 11.816], [7.048, 4.171, 7.922], [7.262, 6.732, 12.123], [9.766, 10.467, 7.633], [8.938, 0.373, 10.073], [5.603, 8.064, 9.836], [3.58, 9.536, 9.278], [3.024, 0.561, 9.247], [4.841, 3.45, 9.241], [9.84, 6.935, 11.532], [3.003, 5.303, 5.089], [2.064, 6.485, 7.252], [8.942, 0.182, 11.671], [6.889, 4.016, 12.505], [2.076, 3.401, 9.231], [4.731, 5.604, 12.146], [3.913, 1.186, 6.362], [8.382, 7.647, 11.332], [6.39, 3.847, 9.366], [4.787, 9.933, 11.649], [1.862, 5.872, 11.783], [9.46, 9.825, 6.143], [6.504, 5.222, 10.215], [7.665, 1.368, 7.975], [1.809, 9.397, 5.885], [8.086, 7.761, 9.723], [6.841, 5.403, 6.866], [6.835, 9.361, 7.894], [8.417, 9.159, 11.98], [0.571, 3.32, 9.841], [6.793, 7.977, 8.749], [0.389, 10.054, 5.359], [3.007, 0.001, 5.652], [4.208, 0.955, 11.769], [3.948, 2.685, 5.643], [3.451, 4.21, 8.962], [1.074, 7.456, 8.088], [0.328, 6.162, 5.322], [9.141, 1.09, 8.649], [9.542, 6.713, 6.2], [2.663, 1.01, 12.362], [3.537, 4.511, 7.416], [3.992, 1.392, 10.232], [5.375, 1.912, 12.356], [0.064, 4.847, 10.079], [3.166, 1.264, 7.807], [1.465, 8.93, 7.447], [0.72, 2.609, 11.296], [3.503, 7.766, 11.311], [2.218, 7.992, 5.122], [10.503, 0.287, 12.173], [6.852, 2.475, 11.904], [8.254, 5.712, 6.087], [1.563, 0.544, 9.978], [6.946, 0.243, 7.024], [1.257, 1.087, 11.51], [10.302, 8.833, 26.206], [3.298, 2.335, 24.637], [8.547, 4.739, 26.632], [8.55, 0.925, 25.117], [10.296, 2.338, 24.634], [5.049, 0.925, 25.12], [5.123, 5.343, 21.284], [10.404, 4.326, 21.347], [3.298, 7.583, 24.621], [1.55, 9.977, 26.638], [6.804, 1.036, 21.094], [8.553, 9.982, 26.638], [10.3, 5.056, 24.818], [6.8, 8.834, 26.21], [6.798, 10.31, 24.828], [1.551, 6.171, 25.1], [8.589, 9.0, 22.91], [8.562, 1.248, 23.019], [5.046, 9.981, 26.643], [8.856, 7.987, 15.172], [10.305, 7.584, 24.618], [3.3, 3.589, 26.219], [6.799, 3.592, 26.214], [8.547, 2.296, 26.59], [3.348, 2.317, 22.557], [10.298, 3.59, 26.216], [10.301, 10.31, 24.822], [5.354, 9.82, 19.141], [4.927, 10.35, 20.993], [10.254, 2.589, 22.59], [5.051, 2.294, 26.594], [3.164, 9.213, 20.912], [6.904, 7.856, 22.499], [1.55, 0.924, 25.116], [8.645, -0.016, 21.413], [1.48, 6.51, 22.915], [1.549, 7.535, 26.576], [10.33, 7.732, 22.478], [1.55, 4.733, 26.634], [3.204, 7.73, 22.39], [3.571, 6.448, 20.939], [5.177, 8.908, 22.391], [6.8, 5.057, 24.812], [8.552, 7.541, 26.572], [6.795, 2.336, 24.634], [3.301, 5.054, 24.82], [1.503, 10.375, 21.202], [8.55, 6.174, 25.098], [6.786, 6.475, 20.922], [5.051, 4.738, 26.634], [7.396, 8.978, 20.75], [3.299, 8.832, 26.208], [1.822, 3.619, 21.948], [8.486, 8.16, 19.29], [1.545, 2.29, 26.591], [5.163, 6.399, 22.993], [1.557, 1.217, 22.964], [4.825, 3.665, 22.397], [6.802, 7.587, 24.62], [6.844, 8.457, 18.148], [8.556, 6.365, 22.937], [4.443, 10.437, 14.466], [8.729, 10.294, 15.047], [8.492, 3.662, 22.701], [5.053, 7.54, 26.572], [5.826, 10.071, 16.98], [6.732, 2.536, 22.427], [3.299, 10.308, 24.825], [10.268, 9.175, 21.028], [5.013, 1.143, 22.943], [5.05, 6.173, 25.099], [8.425, 5.151, 21.273], [3.328, 7.805, 17.044], [9.421, 6.797, 20.516], [3.5, 6.681, 16.814], [5.942, 2.992, 15.345], [9.876, 4.245, 18.172], [5.374, 8.32, 14.601], [4.39, 2.351, 18.006], [6.8, 3.954, 20.908], [1.598, 1.972, 16.806], [3.681, 5.554, 16.588], [10.274, 1.313, 21.117], [7.505, 6.23, 16.897], [4.819, 2.905, 15.055], [4.439, 3.32, 18.619], [4.917, 9.381, 14.556], [10.282, 9.858, 18.765], [10.194, 8.721, 18.166], [0.644, 5.683, 14.436], [8.315, 6.364, 17.745], [9.094, 4.037, 19.024], [1.499, 9.002, 22.716], [1.296, 6.564, 14.823], [1.552, 0.937, 16.288], [1.184, 4.258, 20.964], [1.614, 4.595, 19.901], [4.502, 4.316, 19.232], [0.858, -0.065, 19.048], [3.694, 2.839, 14.78], [1.491, -0.095, 15.767], [10.595, 4.453, 17.295], [8.788, 9.143, 15.114], [-0.019, 4.805, 14.063], [3.321, 1.211, 20.899], [9.073, 10.285, 19.162], [6.726, 6.02, 16.082], [5.993, 9.496, 18.028]]}, "run_times": ["melt and quench of 2 cells with the learned potential PET-MAD, 64 runs (180 atoms): 2,877 to 6,051 s each on 4 vCPUs (AMD EPYC, Intel Xeon).", "r²SCAN relaxation, 117 runs (180 atoms): 285 to 1,718 s each on 16 vCPUs (AMD EPYC, Intel Xeon).", "HSE06 single point, 3 runs (180 atoms): 545 to 676 s each on 16 vCPUs (AMD EPYC).", "r²SCAN relaxation, 4 runs (180 atoms): 902 to 1,943 s each on 16 vCPUs (AMD EPYC, Intel Xeon)."]}